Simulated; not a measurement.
{"reaction": "[Cu(H₂O)₄]⁺ + C₆H₆NO₆³⁻ ⇌ [Cu(C₆H₆NO₆)(H₂O)]²⁻ + 3 H₂O", "what": "Binding of C₆H₆NO₆³⁻, to give Cu(I) with 1 × nitrilotriacetate, at a net charge of −2", "ligand": {"name": "nitrilotriacetate", "as_a_neutral_molecule": "C₆H₉NO₆", "SMILES_without_its_movable_protons,_and_with_its_donors_numbered": "[N:1](CC([O-:4])=[O:5])(CC([O-:6])=[O:7])CC([O-:2])=[O:3]"}, "about": "An equilibrium in water at 25 °C and infinite dilution, of the sort that decides what wet etches, cleans and polishes dissolve and keep in solution. A complex here has one central atom, and is given in its lowest form found, with whatever number of bound waters that has. Ions and ligands are crossed to fill series, so many of these species would really precipitate, polymerise or react further, or form too slowly to be seen, and none of that is considered.", "series": ["Binding of C₆H₆NO₆³⁻, to give M(I) with 1 × nitrilotriacetate, at a net charge of −2", "Binding of L, with a charge of −3, to give Cu(I) with 1 × L, at a net charge of −2", "Binding of C₆H₆NO₆³⁻, to give Cu(I) with n × nitrilotriacetate, at a net charge of +1 − 3n"], "method": {"solvent": "There are two models of the water, both inside a continuum. The fuller one gives each solute 12 explicit outer waters, beyond any that are bound to its centre. The other has no outer waters. The continuum has no hydrogen bonds, and hydrates small or highly charged ions too weakly, so without outer waters a reaction that neutralises charge is often too favourable by many powers of ten.", "structures": "The learned potential OrbMol-v2, with a cheap continuum and corrections from DFT, searched the number of bound waters, the donors, the protons' places, the shape and the conformation. The lowest forms were then relaxed in B3LYP-D4 by PySCF, in C-PCM water with SMD's radii, with def2-SVP on H to F, def2-TZVP on heavier atoms (less the main groups' f functions), and diffuse functions on N, chalcogens and halogens. They were ranked by their free energy in ωB97M-V, the main method, less 8 kJ/mol for each bound water, which is our estimate of its gain from outer waters. The lowest was given outer waters, as were any close second and any likely form with one or two more bound waters, which may last only among outer ones. The lowest of those was then taken, by that method and the potential's vibrations, or by DFT's own where those were in doubt. It's used in every method. The model with no outer waters uses the form from which that cluster was begun, which needn't be its own lowest. Except under its clusters, a species is described below as it is with no outer waters.", "outer_waters": "The learned potential searched about 250 arrangements of the outer waters on that form, and B3LYP-D4 relaxed the whole of the likeliest cluster in which the solute keeps its protons and ligands. Its vibrations are from one-sided differences of DFT's forces, less the potential's estimate of their anharmonic error. A solute X has the chemical potential of X(H₂O)₁₂, less that of (H₂O)₁₂ at a twelfth of the liquid's concentration. One minimum so stands for the liquid's many arrangements. Bound waters may come off as it relaxes, which leaves more than 12 outer ones, and those further ones are subtracted at water's own chemical potential. The solute's conformation isn't searched again among the waters, so it may keep an inner hydrogen bond that they would really open. A free ligand, or an ion with only water's ligands, usually has the mean of two or three independent searches. Any CCSD(T) value with outer waters is ωB97M-V's, plus what CCSD(T) changes in the reaction without them, in which each proton is for this counted as H₃O⁺ less H₂O. There is none if a species has another form among the waters.", "free_energies": "All methods share the terms for nuclear motion: a rigid rotor with B3LYP-D4's unscaled harmonic vibrations, from differences of its forces, with Grimme's free-rotor entropy for modes under about 100 cm⁻¹. Small imaginary wavenumbers, which waters' nearly free turns often give, count as real. The terms include the spin's multiplicity and the symmetry number, which for a complex and its clusters is that of its donors on the nearest ideal polyhedron, halved if it's chiral and its ligand isn't. A linear complex has the whole molecule's, if that is larger. Other forms, conformers and orbital degeneracy aren't counted. Solutes are at 1 mol/L, and water is the pure liquid.", "energies": "Final energies are single points by PySCF, in the def2-TZVPD basis with density fitting, in SMD's continuum of water at 25 °C, with SMD18's radii for Br and I and at least 2 Å for each metal. Elements past Kr have def2's scalar-relativistic core potentials, and there is no other relativity, no spin–orbit coupling and no counterpoise correction. The second continuum is C-PCM, with 1.2 times the van der Waals radii (1.32 Å for H, and at least 2.4 Å for metals) and no surface tensions. The values in a vacuum are on the same structures. There most ions with two or more negative charges don't bind their last electrons, which only the basis holds in. ωB97M-V was repeated in def2-QZVPPD, as a check of the basis. Psi4 repeated ωB97M-V as a second code, with PCMSolver's IEF-PCM on the same spheres, in the median of five tilings. It began from PySCF's orbitals in a small basis, and took from PySCF SMD's surface tensions and any core potentials' integrals.", "water": "With outer waters, a water molecule's chemical potential is the step from (H₂O)₁₂ to (H₂O)₁₃, by the means of about 16 searches of each. Without them, it's that of one molecule in the continuum, at 55.34 mol/L.", "properties": "Charges, spins and Wiberg's bond orders are of ωB97M-V's orbitals in SMD, in intrinsic atomic orbitals that are built on the free atoms' Hartree–Fock orbitals. The frontier levels are that calculation's too, where the lowest empty one is often a diffuse state, and the dipole is about the centre of mass.", "tests": "Of 464 species that were searched again with twice the starts, 13 came out over 14 kJ/mol lower with outer waters, which is 2.5 powers of ten in a constant, and 13 as much higher. The largest fall was 25 kJ/mol. Of 925 searches of outer waters on ions that had several, 1 ended over 25 kJ/mol above their middle one, or the lower of two. Such a stray is left out, but wouldn't be noticed in a complex with a ligand, which nearly always has only one. In 189 reactions with no outer waters, ωB97M-V/def2-QZVPPD was 2.9 kJ/mol from the main method on average (4.2% of their free energies' mean size). In 189 reactions with no outer waters, ωB97M-V by Psi4 was 0.9 kJ/mol from the main method on average (1.3% of their free energies' mean size).", "runs": "The runs below include those on rival forms, whose warnings needn't apply to the forms that are used."}, "results": [{"model": "with 12 outer waters", "equation": "[Cu(H₂O)₄]⁺ + C₆H₆NO₆³⁻ ⇌ [Cu(C₆H₆NO₆)(H₂O)]²⁻ + 3 H₂O", "known_error": "Against 553 binding constants that were measured, or follow from measured constants, ωB97M-V's values with 12 outer waters were 2.5 powers of ten off on average (50% of their mean size), with a mean error of +1.8. The other methods' average misses were: PBE0-D3(BJ) 3.3, r²SCAN-D4 2.9, CCSD(T) 2.5 (on 131). Between like-charged cases that differ only in the ion or the ligand, the 2741 changes were off by 67% of their measured mean size, and 92% of the 1754 of a power of ten or more had the right sign. Within one oxidation state, the 2708 changes were off by 67% of their measured mean size, and 92% of the 1736 of a power of ten or more had the right sign. The check of ωB97M-V, whose marks were 2 powers of ten, 50% and 85%, was missed. For the 80 with a ligand that we class, like this one, as binding by three or more donors, the mean error was +6.2, with a standard deviation of 4.0. For the 5 with this ion, the mean error was −1.1, with a standard deviation of 1.3. For the 9 with this ligand, the mean error was +6.3, with a standard deviation of 2.3. Too few have this case's charges to give an error for those.", "scatter": "Independent searches of one solute's outer waters scatter by about 6 kJ/mol, which here is a standard deviation of about 1.4 in the value.", "log₁₀ K of binding": {"ωB97M-V": 10.6, "PBE0-D3(BJ)": 11.4, "r²SCAN-D4": 11.9}, "agreement": "The 3 methods agree in sign, and span 1.3, or 12% of ωB97M-V's value. They share the structures and the model of the water, whose errors aren't in that spread."}, {"model": "with no outer waters", "equation": "[Cu(H₂O)₄]⁺ + C₆H₆NO₆³⁻ ⇌ [Cu(C₆H₆NO₆)(H₂O)]²⁻ + 3 H₂O", "known_error": "Against 553 binding constants that were measured, or follow from measured constants, ωB97M-V's values with no outer waters were 9.3 powers of ten off on average (185% of their mean size), with a mean error of +9.3. The other methods' average misses were: PBE0-D3(BJ) 10.0, r²SCAN-D4 10.1, LC-ωPBE-D3(BJ) 10.4, CCSD(T) 9.1 (on 188). Between like-charged cases that differ only in the ion or the ligand, the 2741 changes were off by 121% of their measured mean size, and 93% of the 1754 of a power of ten or more had the right sign. Within one oxidation state, the 2708 changes were off by 120% of their measured mean size, and 93% of the 1736 of a power of ten or more had the right sign. The check of ωB97M-V, whose marks were 2 powers of ten, 50% and 85%, was missed. For the 80 with a ligand that we class, like this one, as binding by three or more donors, the mean error was +16.8, with a standard deviation of 9.9. For the 5 with this ion, the mean error was +1.9, with a standard deviation of 2.8. For the 9 with this ligand, the mean error was +24.1, with a standard deviation of 7.1. Too few have this case's charges to give an error for those.", "log₁₀ K of binding": {"ωB97M-V": 16.8, "PBE0-D3(BJ)": 17.8, "r²SCAN-D4": 19.0, "LC-ωPBE-D3(BJ)": 18.9}, "agreement": "The 4 methods agree in sign, and span 2.2, or 13% of ωB97M-V's value. They share the structures and the model of the water, whose errors aren't in that spread.", "in_another_continuum": {"ωB97M-V in C-PCM": 22.4}, "repeats": {"ωB97M-V": 16.81, "ωB97M-V/def2-QZVPPD": 16.47, "ωB97M-V by Psi4": 16.79}}], "free_energy's_parts_kJ_per_mol": {"ωB97M-V energy in a vacuum": -1148.3, "ωB97M-V SMD solvation": 1071.0, "B3LYP-D4 nuclear motion, with spin and symmetry": -18.7, "total with no outer waters": -96.0, "ωB97M-V change to the model with outer waters": 35.4, "total with 12 outer waters": -60.6}, "species": [{"species": "[Cu(H₂O)₄]⁺", "spin": "singlet", "coordination_number": 4, "shape": "tetrahedral", "bonds_to_the_centre": [{"donor": "H₂O", "B3LYP-D4_lengths_Å": [2.13, 2.135, 2.158, 2.171], "ωB97M-V_bond_orders": [0.12, 0.11, 0.1, 0.1]}], "ωB97M-V_charges_e": {"Cu": 0.76, "H₂O, on average": 0.06}, "most_positive_proton": {"on": "O", "ωB97M-V_charge_e": 0.43, "B3LYP-D4_bond_length_Å": 0.97}, "ωB97M-V_levels_eV": {"highest filled": -8.526, "lowest empty": 0.333}, "ωB97M-V_dipole_D": 4.19, "ωB97M-V_SMD_solvation_energy_kJ_per_mol": -285.2, "B3LYP-D4_zero_point_energy_kJ_per_mol": 247.7, "B3LYP-D4_symmetric_stretch_of_the_bonds_to_the_centre_cm⁻¹": 277, "symmetry_number": 12, "searched": {"relaxations by the learned potential": 264, "constitutions ranked by DFT": 9, "forms that DFT began to relax": 6}, "other_forms": [{"form": "[Cu(H₂O)₃]⁺", "spin": "singlet", "shape": "T-shaped", "donors": {"H₂O": 3}, "free_energy_above_it_with_no_outer_waters_kJ_per_mol": {"ωB97M-V": -3.2, "PBE0-D3(BJ)": -3.8, "r²SCAN-D4": -4.4, "LC-ωPBE-D3(BJ)": -6.5}}, {"form": "[Cu(H₂O)₂]⁺", "spin": "singlet", "shape": "linear", "donors": {"H₂O": 2}, "free_energy_above_it_with_no_outer_waters_kJ_per_mol": {"ωB97M-V": -0.9, "PBE0-D3(BJ)": -2.3, "r²SCAN-D4": 0.8, "LC-ωPBE-D3(BJ)": -6.2}}], "forms_compared_with_outer_waters": {"about": "Each is from its own search, and as DFT left it. Their free energies are by ωB97M-V and the learned potential's vibrations, and are unsure by about 10 kJ/mol. ", "forms": [{"form": "[Cu(H₂O)₄]⁺", "spin": "singlet", "shape": "tetrahedral", "donors": {"H₂O": 4}, "free_energy_kJ_per_mol": 0}, {"form": "[Cu(H₂O)₃]⁺", "spin": "singlet", "shape": "trigonal planar", "donors": {"H₂O": 3}, "free_energy_kJ_per_mol": 6}]}, "its_clusters_with_outer_waters": [{"hydrogen_bonds_given_to_the_outer_waters": 8, "hydrogen_bonds_taken_from_them": 4, "ωB97M-V_charge_on_them_e": 0.31, "B3LYP-D4_bonds_to_the_centre_Å": {"H₂O": [2.062, 2.175, 2.176, 2.201]}, "ωB97M-V_chemical_potential_less_that_with_no_outer_waters_kJ_per_mol": -1.8}, {"hydrogen_bonds_given_to_the_outer_waters": 8, "hydrogen_bonds_taken_from_them": 4, "ωB97M-V_charge_on_them_e": 0.32, "B3LYP-D4_bonds_to_the_centre_Å": {"H₂O": [2.064, 2.183, 2.183, 2.208]}, "ωB97M-V_chemical_potential_less_that_with_no_outer_waters_kJ_per_mol": -3.8}]}, {"species": "C₆H₆NO₆³⁻", "spin": "singlet", "ωB97M-V_most_negative_donor's_charge_e": -0.8, "ωB97M-V_levels_eV": {"highest filled": -8.394, "lowest empty": 1.098}, "ωB97M-V_dipole_D": 8.41, "ωB97M-V_SMD_solvation_energy_kJ_per_mol": -1629.6, "B3LYP-D4_zero_point_energy_kJ_per_mol": 333.8, "symmetry_number": 3, "searched": {"relaxations by the learned potential": 264, "constitutions ranked by DFT": 1, "forms that DFT began to relax": 5}, "its_clusters_with_outer_waters": [{"hydrogen_bonds_given_to_the_outer_waters": 0, "hydrogen_bonds_taken_from_them": 13, "ωB97M-V_charge_on_them_e": -0.99, "ωB97M-V_chemical_potential_less_that_with_no_outer_waters_kJ_per_mol": -47.3}, {"hydrogen_bonds_given_to_the_outer_waters": 0, "hydrogen_bonds_taken_from_them": 12, "ωB97M-V_charge_on_them_e": -0.97, "ωB97M-V_chemical_potential_less_that_with_no_outer_waters_kJ_per_mol": -48.7}, {"hydrogen_bonds_given_to_the_outer_waters": 0, "hydrogen_bonds_taken_from_them": 12, "ωB97M-V_charge_on_them_e": -0.95, "ωB97M-V_chemical_potential_less_that_with_no_outer_waters_kJ_per_mol": -50.7}]}, {"species": "[Cu(C₆H₆NO₆)(H₂O)]²⁻", "spin": "singlet", "coordination_number": 4, "shape": "irregular, and nearest to tetrahedral", "bonds_to_the_centre": [{"donor": "carboxyl O of C₆H₆NO₆", "B3LYP-D4_lengths_Å": [2.043, 2.207], "ωB97M-V_bond_orders": [0.16, 0.1]}, {"donor": "amine N of C₆H₆NO₆", "B3LYP-D4_lengths_Å": [2.247], "ωB97M-V_bond_orders": [0.06]}, {"donor": "H₂O", "B3LYP-D4_lengths_Å": [2.069], "ωB97M-V_bond_orders": [0.14]}], "ωB97M-V_charges_e": {"Cu": 0.72, "C₆H₆NO₆": -2.7, "H₂O": -0.02}, "most_positive_proton": {"on": "O", "ωB97M-V_charge_e": 0.418, "B3LYP-D4_bond_length_Å": 0.969}, "ωB97M-V_levels_eV": {"highest filled": -7.629, "lowest empty": 0.815}, "ωB97M-V_dipole_D": 3.56, "ωB97M-V_SMD_solvation_energy_kJ_per_mol": -751.5, "B3LYP-D4_zero_point_energy_kJ_per_mol": 405.1, "symmetry_number": 1, "searched": {"relaxations by the learned potential": 308, "constitutions ranked by DFT": 31, "forms that DFT began to relax": 9}, "other_forms": [{"form": "[Cu(C₆H₆NO₆)]²⁻", "spin": "singlet", "shape": "tetrahedral", "donors": {"amine N of C₆H₆NO₆": 1, "carboxyl O of C₆H₆NO₆": 3}, "free_energy_above_it_with_no_outer_waters_kJ_per_mol": {"ωB97M-V": 0.4, "PBE0-D3(BJ)": 2.1, "r²SCAN-D4": 5.9, "LC-ωPBE-D3(BJ)": -1.9}}], "B3LYP-D4_harmonic_wavenumbers_cm⁻¹": "32 45 47 62 76 84 95 130 150 171 206 227 242 261 311 329 360 372 421 463 522 538 544 582 631 639 718 729 745 890 912 921 926 964 997 1005 1026 1143 1166 1270 1282 1293 1353 1356 1363 1409 1411 1418 1440 1447 1456 1567 1579 1582 1594 2990 3011 3022 3076 3090 3107 3114 3812", "B3LYP-D4_atoms_Å": "Cu 0.000 0.000 0.000; N 1.556 1.451 0.725; C 0.760 2.682 0.653; C -0.209 2.750 -0.540; O -0.717 1.657 -0.955; O -0.496 3.878 -0.998; C 1.861 1.088 2.109; C 0.677 0.455 2.862; O 0.745 0.453 4.117; O -0.266 -0.059 2.190; C 2.749 1.572 -0.115; C 3.597 0.310 -0.356; O 3.144 -0.841 -0.086; O 4.733 0.525 -0.850; H 1.398 3.584 0.657; H 0.117 2.744 1.546; H 2.235 1.950 2.692; H 2.657 0.329 2.113; H 2.432 1.912 -1.115; H 3.430 2.353 0.276; O 0.764 -1.880 -0.403; H 1.710 -1.558 -0.322; H 0.659 -2.162 -1.324", "its_clusters_with_outer_waters": [{"its_form_in_this_cluster": {"form": "[Cu(C₆H₆NO₆)(H₂O)]²⁻", "spin": "singlet", "shape": "trigonal bipyramidal", "donors": {"amine N of C₆H₆NO₆": 1, "carboxyl O of C₆H₆NO₆": 3, "H₂O": 1}}, "hydrogen_bonds_given_to_the_outer_waters": 2, "hydrogen_bonds_taken_from_them": 12, "ωB97M-V_charge_on_them_e": -0.64, "B3LYP-D4_bonds_to_the_centre_Å": {"carboxyl O of C₆H₆NO₆": [2.22, 2.262, 2.31], "amine N of C₆H₆NO₆": [2.236], "H₂O": [2.114]}, "ωB97M-V_chemical_potential_less_that_with_no_outer_waters_kJ_per_mol": -43.5}], "the_first_cluster's_B3LYP-D4_atoms_Å": "Cu 0.000 0.000 0.000; N 1.173 1.586 1.051; C 0.233 2.658 1.381; C -0.882 2.834 0.347; O -1.218 1.825 -0.340; O -1.452 3.955 0.276; C 1.726 0.947 2.246; C 0.736 -0.014 2.913; O 0.766 -0.126 4.168; O -0.041 -0.669 2.160; C 2.210 2.029 0.120; C 2.799 0.913 -0.751; O 2.117 -0.144 -0.912; O 3.910 1.129 -1.296; H 0.740 3.624 1.549; H -0.288 2.407 2.319; H 2.083 1.686 2.985; H 2.592 0.332 1.955; H 1.768 2.748 -0.588; H 3.032 2.558 0.636; O -0.879 -1.557 -1.129; H -0.308 -1.635 -1.930; H -1.787 -1.288 -1.428; O -3.763 4.127 -1.220; H -4.487 3.882 -0.625; H -2.945 4.052 -0.665; O -0.697 6.139 1.740; H -1.383 6.794 1.545; H -0.958 5.339 1.219; O -1.691 -0.292 5.434; H -0.796 -0.299 5.016; H -1.682 -1.041 6.050; O -0.087 -3.214 0.983; H -0.069 -2.464 1.612; H -0.467 -2.798 0.179; O -3.526 0.529 0.812; H -3.243 -0.013 1.587; H -2.716 0.994 0.521; O -2.683 1.882 -2.621; H -3.282 2.614 -2.369; H -2.070 1.868 -1.844; O 1.105 -1.507 -3.032; H 1.630 -1.018 -2.353; H 1.565 -2.353 -3.144; O -2.629 -1.084 2.871; H -1.682 -1.032 2.593; H -2.574 -0.794 3.806; O 2.615 -2.653 0.240; H 1.708 -2.917 0.502; H 2.495 -1.764 -0.155; O 2.188 1.514 5.830; H 1.909 1.231 6.714; H 1.689 0.926 5.211; O -3.395 -0.674 -1.703; H -3.568 -0.388 -0.775; H -3.242 0.184 -2.163; O 5.240 3.496 -1.033; H 5.946 3.442 -1.694; H 4.749 2.639 -1.119"}], "run_times": ["a search by a learned potential (OrbMol-v2, with a cheap continuum), with single points by B3LYP-D4 in C-PCM water in PySCF, 2 runs (3 to 16 atoms): 18 to 95 s each on 8 vCPUs (AMD EPYC).", "relaxation of the likeliest forms by B3LYP-D4 in C-PCM water, in PySCF, 2 runs (3 to 13 atoms): 17 to 305 s each on 4 vCPUs (AMD EPYC).", "a search by a learned potential (OrbMol-v2, with a cheap continuum), with single points and forces by B3LYP-D4 in C-PCM water in PySCF (13 atoms): 83 s on 8 vCPUs (AMD EPYC).", "vibrations by B3LYP-D4 in C-PCM water, in PySCF, 4 runs (3 to 13 atoms): 5 to 208 s each on 4 vCPUs (AMD EPYC).", "def2-TZVPD single points in PySCF, in four functionals in SMD water, and in ωB97M-V also in C-PCM and a vacuum, 9 runs (3 to 20 atoms): 11 to 1,577 s each on 4 vCPUs (AMD EPYC).", "a search of outer waters by a learned potential (OrbMol-v2, with a cheap continuum), 8 runs (46 to 59 atoms): 643 to 1,333 s each on 32 vCPUs (AMD EPYC, Intel Xeon).", "relaxation with outer waters by B3LYP-D4 in C-PCM water, in PySCF, 7 runs (46 to 55 atoms): 387 to 1,030 s each on 16 vCPUs (AMD EPYC, Intel Xeon).", "def2-TZVPD single points in PySCF, in three functionals in SMD water, 4 runs (46 to 49 atoms): 637 to 1,025 s each on 16 vCPUs (AMD EPYC).", "vibrations with outer waters by B3LYP-D4 in C-PCM water, in PySCF, 13 runs (49 to 59 atoms): 1,102 to 4,069 s each on 32 vCPUs (AMD EPYC, Intel Xeon).", "a search by a learned potential (OrbMol-v2, with a cheap continuum), with single points by B3LYP-D4 in C-PCM water in PySCF (19 atoms): 186 s on 16 vCPUs (AMD EPYC).", "relaxation of the likeliest forms by B3LYP-D4 in C-PCM water, in PySCF (19 atoms): 450 s on 8 vCPUs (AMD EPYC).", "vibrations by B3LYP-D4 in C-PCM water, in PySCF, 3 runs (19 to 23 atoms): 384 to 824 s each on 16 vCPUs (AMD EPYC).", "def2-TZVPD single points in PySCF, in three functionals in SMD water, 4 runs (55 to 59 atoms): 986 to 1,602 s each on 32 vCPUs (AMD EPYC, Intel Xeon).", "a search by a learned potential (OrbMol-v2, with a cheap continuum), with single points and forces by B3LYP-D4 in C-PCM water in PySCF (29 atoms): 1,170 s on 16 vCPUs (AMD EPYC).", "relaxation of the likeliest forms by B3LYP-D4 in C-PCM water, in PySCF (29 atoms): 787 s on 16 vCPUs (AMD EPYC).", "def2-TZVPD single points in PySCF, in four functionals in SMD water, and in ωB97M-V also in C-PCM and a vacuum, 3 runs (23 atoms): 760 to 1,006 s each on 8 vCPUs (AMD EPYC).", "relaxation with outer waters by B3LYP-D4 in C-PCM water, in PySCF (59 atoms): 790 s on 32 vCPUs (AMD EPYC).", "ωB97M-V/def2-QZVPPD single point in SMD water, in PySCF, 2 runs (3 to 13 atoms): 8 to 141 s each on 4 vCPUs (AMD EPYC).", "ωB97M-V/def2-QZVPPD single point in SMD water, in PySCF (19 atoms): 307 s on 8 vCPUs (Intel Xeon).", "ωB97M-V/def2-QZVPPD single point in SMD water, in PySCF (23 atoms): 329 s on 16 vCPUs (AMD EPYC)."]}